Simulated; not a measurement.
{"formula": "CoMn2SiO4", "space_group": "Cm", "property": "dielectric response", "method": {"name": "r²SCAN+U (U = 2.3 eV on Co and 1.7 eV on Mn) finite displacements for the vibrations and the Born charges, by forces and Berry phases, and HSE06 perturbation theory for the electronic permittivity, at 0 K, in its magnetic order", "program": "dft", "known_error": "In our tests of this method on magnetic insulators in which HSE06 gave a value, most of them with a U, the electronic permittivity was typically 5% from the measured one (12 crystals, whose mean errors reached 10%), and the static one typically 7% (15, many measured at room temperature, whose mean errors reached 21%)."}, "notes": ["Perturbation theory here doesn't take r²SCAN with spin, so the electronic permittivity is HSE06's, on the same structure.", "The indices and the reflectance, at normal incidence, hold well below the gap and above the vibrations, and the polarisability is by Clausius and Mossotti's relation. A single permittivity is a mean over directions, and the single index and the reflectance follow from the mean electronic permittivity. The principal indices are listed lowest first, and the birefringence is their spread.", "Tensors have x along a and y in the plane of a and b, and a Born tensor is that of the atom at its site's listed position, with a row for each direction of the field. An element's sites are numbered in the structure's order.", "The listed frequencies are harmonic, at Γ and transverse, with each degenerate set given once. Stability away from Γ wasn't calculated.", "The static permittivity is for a cell that keeps its shape, so it leaves out any part from a piezoelectric strain.", "The remaining notes are on the crystal's structure and ground state.", "In our tests on oxides, the gap in r²SCAN with a U missed measured ones by 0.5 eV on average, and was about as often too wide as too narrow.", "r²SCAN+U can choose the wrong magnetic order, or give one to a crystal that really has none.", "With a U, an order of the d orbitals can distort a crystal far more than it really does."], "caution": "Some of these results are doubtful; see the notes after them.", "structure": {"cell": {"a": 7.141, "b": 6.861, "c": 5.102, "beta": 128.57}, "sites": [["Co", "2a", 0, 0, 0], ["Mn", "4b", 0.0754, 0.2159, 0.6561], ["Si", "2a", 0.5806, 0, 0.1504], ["O", "2a", 0.5943, 0, 0.4814], ["O", "2a", 0.8579, 0, 0.2771], ["O", "4b", 0.4464, 0.1927, 0.9133]], "relaxed_in": "r²SCAN+U (U = 2.3 eV on Co and 1.7 eV on Mn)", "starting_structure": "a calculated one from the Alexandria database"}, "values": {"static_permittivity": 11.0, "electronic_permittivity": 5.01, "ionic_permittivity": 6.04, "refractive_index": 2.24, "principal_refractive_indices": [2.129, 2.281, 2.3], "birefringence": 0.17, "reflectance_below_the_gap": 0.146, "electronic_polarisability_Å3_per_formula_unit": 13.3, "static_permittivity_tensor": [[11.1, 0, 0.2], [0, 11.9, 0], [0.2, 0, 10.2]], "electronic_permittivity_tensor": [[5.27, 0, -0.13], [0, 5.2, 0], [-0.13, 0, 4.56]], "born_charges_e": [{"site": "Co", "mean": 0.51, "tensor": [[0.62, 0, -0.05], [0, 0.68, 0], [-0.02, 0, 0.22]]}, {"site": "Mn", "mean": 2.27, "tensor": [[2.29, 0.28, 0.01], [0.31, 2.46, 0.18], [-0.15, -0.17, 2.06]]}, {"site": "Si", "mean": 3.34, "tensor": [[3.47, 0, 0.29], [0, 3.11, 0], [0.44, 0, 3.45]]}, {"site": "O1", "mean": -2.29, "tensor": [[-2.14, 0, 0.05], [0, -2.3, 0], [0.18, 0, -2.42]]}, {"site": "O2", "mean": -2.03, "tensor": [[-2.39, 0, -0.07], [0, -1.51, 0], [-0.07, 0, -2.19]]}, {"site": "O3", "mean": -2.03, "tensor": [[-2.06, -0.27, -0.12], [-0.37, -2.45, 0.55], [-0.11, 0.55, -1.58]]}], "infrared_active_frequencies_cm-1": [114, 125, 144, 178, 202, 205, 218, 229, 257, 261, 325, 347, 380, 431, 453, 497, 497, 798, 833, 875, 894], "permittivity_that_each_adds": [0.14, 0.28, 0.0, 0.26, 0.68, 0.68, 0.21, 1.29, 0.66, 0.02, 0.08, 0.14, 0.11, 0.01, 0.36, 0.23, 0.3, 0.12, 0.09, 0.21, 0.18], "other_optical_frequencies_cm-1": [], "highest_polar_longitudinal_frequency_cm-1": 951}, "ground_state": {"method": "r²SCAN+U", "program": "dft", "energy_above_hull_meV_per_atom": 372, "magnetic_order": "antiferromagnetic"}, "notes_on_the_results": {"notes": ["Of the 6.04 that the ions add to the mean permittivity, 1.29 comes from the vibration at 229 cm⁻¹ (kinetic energy 43% O, 43% Mn and 11% Si), 0.68 from that at 202 cm⁻¹ (45% O and 40% Co) and 0.68 from that at 205 cm⁻¹ (78% Mn and 12% O). The lowest vibration that adds 0.1 or more is at 114 cm⁻¹ (74% Co and 18% Mn), and adds 0.14. The polar vibrations' mean frequency, weighted by what each adds and taken over inverse squares, is 228 cm⁻¹.", "The lowest optical vibration's kinetic energy is 74% Co and 18% Mn, and the highest one's 55% O and 45% Si.", "Where the gap without exact exchange is narrow or closed, as it is here, HSE06's electronic permittivity can be far off.", "For comparison, the crystal was relaxed again and calculated wholly in PBEsol, with a U of 3.32 eV on Co and 3.9 eV on Mn. Its volume there is 0.3% larger. Its gap on the k-mesh is then 0.17 eV. That gives a mean electronic permittivity of 8.99 and a static one of 15.5, with the lowest vibration at 101 cm⁻¹. That relaxation, and any run in PBEsol with phonons or Berry phases, count in this record's times, but not in its values.", "The remaining notes are on the crystal's structure and ground state.", "The crystal's relaxation began in space group Fmm2 with 8 atoms in the primitive cell, and didn't keep that symmetry.", "The lowest calculated mixture of competing phases rests on the fitted energy of Co, with which that metal's compounds are usually off by 0.1 eV for each of its atoms, and seldom by over 0.3. Alloys and other metal-rich compounds of Co are left out in r²SCAN+U, and one of them might lower the mixture.", "The pattern of the opposed spins is in doubt, since the order that was lowest in rougher runs seems to lack a change of structure by which the ground state gained.", "Against the structure on which the magnetic orders were first compared, the lowest one's relaxation strains the crystal by up to 5.1% and shifts atoms by up to 0.46 Å."]}, "run_times": {"this_property": ["r²SCAN+U finite-difference Γ-point phonons with their ground state (16 atoms, 128 k-points, spin-polarised): 9.3 min on 16 vCPUs (Intel Xeon).", "r²SCAN+U single point with Berry-phase polarisation, 29 runs (16 atoms, 294 k-points, spin-polarised): 17 s to 3.2 min each on 16 vCPUs, summing to 48 min.", "HSE06 single point (16 atoms, 48 k-points, spin-polarised): 6.5 min on 16 vCPUs (Intel Xeon).", "HSE06 DFPT permittivity and Born charges with their ground state (16 atoms, 48 k-points, further k-points of its own for the field's response, spin-polarised): 14 min on 32 vCPUs (Intel Xeon).", "PBEsol+U single point, 4 runs (16 atoms, spin-polarised): from 8 s (30 k-points, light settings) to 18 s (48 k-points) on 4 vCPUs, summing to 46 s.", "PBEsol+U single point, 2 runs (16 atoms, spin-polarised): 20 s (196 k-points) and 30 s (240 k-points) on 16 vCPUs (AMD EPYC).", "PBEsol+U search for the lowest filling of the orbitals, 2 runs (16 atoms, 16 k-points, spin-polarised, light settings): 6 to 31 s each on 4 vCPUs (Intel Xeon).", "PBEsol+U relaxation (16 atoms, 100 k-points, spin-polarised, 7 steps): 26 s on 16 vCPUs (AMD EPYC).", "PBEsol+U single point with band energies, 3 runs (16 atoms, 196 k-points, spin-polarised): from 15 s (bands at 27 k-points) to 35 s (bands at 188 k-points) on 16 vCPUs (AMD EPYC), summing to 66 s.", "PBEsol+U DFPT Γ-point phonons, permittivity and Born charges with their ground state (16 atoms, 196 k-points, further k-points of its own for the field's response, spin-polarised): 10 min on 16 vCPUs (Intel Xeon).", "Together these used 28 vCPU-hours."]}}